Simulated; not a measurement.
{"formula": "Ti6InBi", "space_group": "Pm-3", "property": "magnetic moments under pressure", "method": {"name": "r²SCAN, from cells of slightly less and more volume with the shape and atoms relaxed, at 0 K", "program": "dft", "known_error": "In our tests of r²SCAN on three strongly magnetic metals, the net moment's fall with pressure was within 12% of the measured one in two of them, but three times too small in YFe₂, and in 29 crystals whose d ln m/d ln V was 1 or more, another meta-GGA found no magnetic order in half, and typically differed by a factor of two in the rest."}, "notes": ["The values leave out spin–orbit coupling.", "The remaining notes are on the crystal's structure and ground state.", "r²SCAN can give a metal moments that are too large, or that the real one lacks, and can choose the wrong order."], "values": {"log_moment_slope_with_log_volume": 0.54, "hydrostatic_bulk_modulus_GPa": 108}, "structure": {"cell": {"a": 5.309}, "sites": [["Ti", "6f", 0.2456, 0, 0.5], ["In", "1a", 0, 0, 0], ["Bi", "1b", 0.5, 0.5, 0.5]], "relaxed_in": "r²SCAN", "starting_structure": "a calculated one from the Open Quantum Materials Database"}, "ground_state": {"method": "r²SCAN", "program": "dft", "energy_above_hull_meV_per_atom": 0, "magnetic_order": "ferromagnetic"}, "notes_on_the_results": {"notes": ["With 2% less and more volume (steps of 0.02 in ln V), and the shape and atoms relaxed, in the same magnetic order, the pressure changes by +2.25 and −2.07 GPa, which is a bulk modulus of 108 GPa.", "The integral of the spin density's size, which is 0.89 μB per atom, changes by −1.10% when squeezed and by +1.04% when stretched, so d ln m/d ln V is 0.54. The net moment changes by −0.069 and +0.064 μB per formula unit."]}, "run_times": {"this_property": ["r²SCAN relaxation in a fixed cell, 3 runs (8 atoms, 686 k-points, spin-polarised, 3 steps): 16 to 21 s each on 16 vCPUs (AMD EPYC), summing to 53 s."]}}